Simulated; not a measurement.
{"formula": "Ag2CuF6", "space_group": "P2_1/c", "property": "relaxed structure and formation energy", "method": {"name": "r²SCAN+U (U = 3 eV on Cu)", "program": "dft", "known_error": "On oxides, oxysalts and halides of mono- and divalent Cu in our tests, each left out of the fit of its elements' energies, it missed measured formation enthalpies by 0.02 eV per atom on average. Its competing phases and elements may have used one too. Put on one zero, their energies agreed within 0.13 meV per atom in nine of ten, but about one magnetic run in fifty ended in another state."}, "notes": ["A learned potential took the relaxation's first steps, and DFT finished it. No distortion of lower symmetry was looked for, except any that an order of spins or orbitals brings, so the crystal may be unstable against one.", "The hull is built from a list of measured and predicted phases of these elements, in the same method. Most of those were relaxed by a learned potential and then loosely by DFT, which in a few left the potential's cell as it was.", "The energies of the metals with a U, and of O₂, F₂ and Cl₂, each have a shift that is fitted to measured formation enthalpies.", "A label such as F1 counts that element's sites, in the structure's order.", "The formation energy is relative to fcc Ag, Cu's fitted energy and F₂'s fitted energy.", "Its gap is called direct or indirect in the zone of the magnetic cell, which is twice as large as the crystal's primitive cell and folds its bands.", "r²SCAN+U can choose the wrong magnetic order, or give one to a crystal that really has none.", "Where Cu is beyond divalent, the gap and the moments can be false: r²SCAN with a U gave both to LaCuO₃, whose films are paramagnetic metals (Wang et al., arXiv:2504.07369, 2025).", "With a U, an order of the d orbitals can distort a crystal far more than it really does."], "caution": "Some of these results are doubtful; see the notes after them.", "structure": {"cell": {"a": 4.864, "b": 4.769, "c": 11.173, "beta": 107.88}, "sites": [["Ag", "4e", 0.3259, 0.0097, 0.336], ["Cu", "2a", 0, 0, 0], ["F", "4e", 0.0693, 0.6718, 0.3573], ["F", "4e", 0.2545, 0.2028, 0.4931], ["F", "4e", 0.3825, 0.6772, 0.6739]], "relaxed_in": "r²SCAN+U (U = 3 eV on Cu)", "before_relaxation": {"source": "a calculated one from the Open Quantum Materials Database", "space_group": "P4_2/mnm", "cell": {"a": 4.841, "c": 9.979}, "sites": [["Ag", "4e", 0, 0, 0.336], ["Cu", "2a", 0, 0, 0], ["F", "4f", 0.2736, 0.2736, 0], ["F", "8j", 0.3073, 0.3073, 0.3545]]}}, "values": {"formation_energy_eV_per_atom": -1.503, "energy_above_hull_meV_per_atom": 18, "band_gap_eV": 0.99, "gap_is_direct": false, "least_direct_gap_eV": 1.05, "density_g_per_cm3": 5.29, "volume_Å3_per_atom": 13.71, "magnetic_order": "antiferromagnetic", "kind_of_order_is_decided_in_this_method": true, "net_moment_μB_per_formula_unit": 0.0, "dimensions_of_bonding": 3, "is_polar": false, "nearest_neighbours_Å": {"Cu–F": 1.9, "Ag–F": 2.09}, "neighbours": {"Ag": "6 F (4 at 2.09 to 2.11 and 2 at 2.53 to 2.54 Å) [AgF₆ octahedron, uneven bonds, angles 70 to 108°]", "Cu": "6 F (2 at 1.90, 2 at 1.91 and 2 at 2.39 Å) [CuF₆ octahedron, uneven bonds, angles 77 to 103°]", "F1": "1 Cu at 1.91 Å and 2 Ag at 2.10 and 2.53 Å", "F2": "1 Cu at 1.90 Å and 2 Ag at 2.10 and 2.54 Å", "F3": "2 Ag at 2.09 and 2.11 Å (128° apart) and 1 Cu at 2.39 Å"}, "shortest_distances_of_other_pairs_Å": {"Ag–Ag": 3.54, "Ag–Cu": 3.6}, "lowest_mixture_of_other_formulas": [{"formula": "AgF2", "space_group": "Pbca", "share_of_atoms": 0.667, "formation_energy_eV_per_atom": -1.342, "structure_is_from": "the Materials Project"}, {"formula": "CuF2", "space_group": "P2_1/c", "share_of_atoms": 0.333, "formation_energy_eV_per_atom": -1.878, "structure_is_from": "the Materials Project"}], "energy_above_that_mixture_meV_per_atom": 18}, "notes_on_the_results": {"notes": ["The crystal's relaxation began in space group P4_2/mnm with 18 atoms in the primitive cell, and didn't keep that symmetry.", "Another structure of this formula, one from OQMD in space group P4_2/mnm, lies 25 meV per atom above the crystal.", "Occupations of the d shells' natural orbitals, out of 1 for each spin, with U = 3 eV on Cu: Cu, majority 1.00, 0.99 × 2, 0.98 × 2 and minority 1.00 × 2, 0.99, 0.98, 0.23.", "The electrons with a U may settle in several states, and this is the lowest that a search found in this cell. The orbitals with a U have less symmetry than the starting structure, and the atoms were free to follow.", "The crystal has moments on Ag, which has no U, and in our tests on such compounds the gap in r²SCAN+U was typically a third of HSE06's."]}, "run_times": {"relaxation_and_ground_state": ["The learned potential PET-MAD, first guess at the structure, which DFT may not use (18 atoms): 17 s on 4 vCPUs (AMD EPYC).", "r²SCAN+U single point, 17 runs: from 12 s (18 atoms, 147 k-points, light settings) to 44 s (18 atoms, 147 k-points, spin-polarised, light settings) on 4 vCPUs (AMD EPYC), summing to 6.8 min.", "r²SCAN+U single point, 49 runs (spin-polarised): from 10 s (18 atoms, 80 k-points, light settings) to 79 s (36 atoms, 64 k-points, light settings) on 16 vCPUs (AMD EPYC), summing to 17 min.", "r²SCAN+U search for the lowest filling of the orbitals, 3 runs (spin-polarised, light settings): from 24 s (36 atoms, 9 k-points) to 2.2 min (18 atoms, 12 k-points) on 4 vCPUs (AMD EPYC), summing to 4.2 min.", "r²SCAN+U relaxation, 13 runs (spin-polarised): from 17 s (18 atoms, 72 k-points, 5 steps) to 2.1 min (36 atoms, 80 k-points, 5 steps) on 16 vCPUs (AMD EPYC), summing to 12 min.", "r²SCAN+U single point with band energies, 3 runs (36 atoms, 80 k-points, spin-polarised): from 36 s (bands at 14 k-points) to 54 s (bands at 73 k-points) on 16 vCPUs (AMD EPYC), summing to 2.4 min.", "Together these used 9.0 vCPU-hours."]}}